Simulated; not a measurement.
{"formula": "C9H14O3", "space_group": "P-1", "property": "spin–orbit splittings at the band edges", "method": {"name": "r²SCAN with spin–orbit coupling", "program": "dft", "known_error": "In our tests on 11 semiconductors with no atom heavier than tellurium, r²SCAN's split-off energies were typically 5% under the measured ones (in Carrier and Wei, arXiv:cond-mat/0403409), while its gaps are usually too narrow, and its spin splittings have had only one test against measurement (Sakano et al., arXiv:1205.3005)."}, "notes": ["The bands, and so the gap, were made self-consistent with spin–orbit coupling, with no atom moved.", "The crystal has an inversion, which with time reversal keeps every level twofold, so no band's spins are split.", "Coordinates of k are in the reciprocal axes of the conventional cell.", "The remaining notes are on the crystal's structure and ground state.", "In a crystal of molecules, the gap in r²SCAN+rVV10 was typically 35 to 45% narrower than by G₀W₀ in our tests."], "values": {"r²SCAN_gap_without_the_coupling_eV": 3.75, "r²SCAN_gap_with_the_coupling_eV": 3.75, "valence_top_at": "zone-boundary point k = (0.5, 0, 0)", "conduction_bottom_at": "zone-boundary point k = (0.5, 0.5, 0.5)", "valence_spin_splitting_meV": 0, "valence_spin_splitting_coefficient_α_eV_Å": 0, "conduction_spin_splitting_meV": 0, "conduction_spin_splitting_coefficient_α_eV_Å": 0}, "structure": {"cell": {"a": 7.369, "b": 8.126, "c": 8.149, "alpha": 88.25, "beta": 80.36, "gamma": 67.51}, "sites": [["C", "2i", 0.0022, 0.474, 0.1694], ["C", "2i", 0.0775, 0.8355, 0.4156], ["C", "2i", 0.1083, 0.1093, 0.4826], ["C", "2i", 0.1404, 0.3747, 0.884], ["C", "2i", 0.1431, 0.3488, 0.0532], ["C", "2i", 0.186, 0.9441, 0.398], ["C", "2i", 0.2831, 0.7922, 0.9787], ["C", "2i", 0.3482, 0.7874, 0.7918], ["C", "2i", 0.4754, 0.6018, 0.7199], ["H", "2i", 0.0036, 0.4527, 0.3014], ["H", "2i", 0.1373, 0.7066, 0.3504], ["H", "2i", 0.1915, 0.7135, 1.0102], ["H", "2i", 0.1947, 0.9287, 0.0266], ["H", "2i", 0.2169, 0.8444, 0.7306], ["H", "2i", 0.2558, 0.2313, 0.0937], ["H", "2i", 0.2483, 0.2625, 0.6603], ["H", "2i", 0.3364, 0.1713, 0.3884], ["H", "2i", 0.3313, 0.899, 0.3195], ["H", "2i", 0.4131, 0.7378, 0.0409], ["H", "2i", 0.3929, 0.5147, 0.7419], ["H", "2i", 0.3879, 1.0187, 0.7789], ["H", "2i", 0.3923, 0.4543, 0.221], ["H", "2i", 0.4776, 0.3955, 0.4142], ["O", "2i", 0.2097, 0.2209, 0.4708], ["O", "2i", 0.2836, 0.2499, 0.7732], ["O", "2i", 0.4685, 0.8925, 0.7519]], "relaxed_in": "r²SCAN+rVV10", "starting_structure": "a measured one from the Crystallography Open Database"}, "ground_state": {"method": "r²SCAN+rVV10", "program": "dft", "energy_above_hull_meV_per_atom": 132, "magnetic_order": "none"}, "notes_on_the_results": {"notes": ["Without the coupling, neither edge is a threefold level that lies clear of the other bands, so no split-off energy is given."]}, "run_times": {"this_property": ["r²SCAN single point, 2 runs (52 atoms): 3 s (3×3×3 k-mesh) and 17 s (100 k-points) on 16 vCPUs.", "r²SCAN single point with band energies, 3 runs (52 atoms, 3×3×3 k-mesh): from 4 s (bands at 15 k-points) to 15 s (bands at 59 k-points) on 16 vCPUs, summing to 29 s.", "r²SCAN+SOC single point with band energies (52 atoms, 3×3×3 k-mesh, with a search for the band edges over many further k-points): 36 s on 16 vCPUs (Intel Xeon).", "Together these used 23 vCPU-minutes."]}}